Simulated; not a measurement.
{"formula": "BaCdS2", "space_group": "Pnma", "property": "Bader charges", "method": {"name": "r²SCAN+rVV10, with Bader's analysis of the density", "program": "our DFT code", "known_error": "In our tests on over 100 crystals, our DFT code's and VASP's mean charges of an element differed by 0.01 e in the median, and by about 0.3 e at most, in perchlorates, where our DFT code's match a calculation with all the electrons."}, "notes": ["Sites are numbered by element in the order of the structure's list, and are given only where an element's atoms differ by 0.05 e or more.", "A Bader charge is not an oxidation state: in a salt it's usually smaller, and in an alloy it also counts how the atoms share the space.", "Our own script averages the atoms' charges, and gives any maximum of the density on a bond between two like atoms of a non-metal or metalloid to those atoms.", "The remaining notes are on the crystal's structure and ground state.", "The gap in r²SCAN+rVV10 is typically 20 to 30% too narrow, by our tests."], "caution": "The crystal's structure or ground state is in some doubt; see the notes after the results.", "values": {"mean_charges_e": {"Ba": 1.48, "Cd": 0.9, "S": -1.19}, "charges_of_unlike_sites_e": {"S1": -1.23, "S2": -1.15}, "mean_basin_volumes_Å3": {"Ba": 26.3, "Cd": 19.3, "S": 29.8}}, "structure": {"cell": {"a": 7.245, "b": 4.188, "c": 13.873}, "sites": [["Ba", "4c", 0.1296, 0.25, 0.142], ["Cd", "4c", 0.3866, 0.25, 0.8915], ["S", "4c", 0.1113, 0.25, 0.7452], ["S", "4c", 0.233, 0.25, 0.4762]], "relaxed_in": "r²SCAN+rVV10", "starting_structure": "a calculated one from the Materials Project"}, "ground_state": {"method": "r²SCAN+rVV10", "program": "our DFT code", "energy_above_hull_meV_per_atom": 12, "magnetic_order": "none"}, "notes_on_the_results": {"notes": ["The remaining notes are on the crystal's structure and ground state.", "The crystal's relaxation moved far from the starting structure.", "Learned potentials relaxed some other structures of this formula and put them higher, and DFT didn't calculate them, so one may still be lower."]}, "run_times": {"this_property": ["Our DFT code, r²SCAN+rVV10 single point with Bader charges (16 atoms, 135 k-points): 13 s on 16 vCPUs (AMD EPYC)."]}}